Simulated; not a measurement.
{"material": "amorphous SiO₂/largely crystalline HfO₂ with an oxide layer of 50% Lu and 50% Tl", "family": "dipole layers between amorphous silica and largely crystalline hafnia", "design": {"dopant": "Tl", "codopant": "Lu", "share": 50}, "added_cations_1e14_per_cm2": {"Lu": 3.63, "Tl": 3.63}, "method": "Learned potentials made this structure. NEP89 quenched the two films, and PET-MAD relaxed them, and then, with every mass set to 25 u, melted the middle of the stack at 5000 K, held it at 3200 K for 4.5 ps, cooled it to 1400 K in 9 ps and then to 100 K, and relaxed it. r²SCAN at 500 eV (PAW, Γ point, dipole correction) then relaxed it for up to 12 steps, towards 0.12 eV/Å. Atoms tagged 0 stayed where the potentials put them, and those tagged 2 moved as one body. The undoped stacks' and crystalline oxides' values were calculated beforehand in the DFT code, with the same PAW files. A threshold shift is the vacuum step of a blank, which is the same stack with a layer of HfO₂, less this stack's.", "check_against_measurements": "This method missed its check: for six elements, differences between mean shifts were 0.32 V off, where 0.25 was allowed and predicting no change gives 0.44. That supports a large change's direction, and not its size. The other quantities are unchecked. No measured shift was compared for Lu. No measured shift was compared for Tl.", "limits": "There is no silicon channel, gate metal or fixed charge, and the layer was put at the interface by hand. The potentials have no explicit long-range electrostatics. PET-MAD's energies favour large dipoles more than r²SCAN's do, so it probably exaggerates differences between layers. The slab's free faces can set its gap. The melt's height is fixed by an assumed volume for each oxide, which the added thickness mostly repeats.", "note": "This is one small glass. Its step scatters from glass to glass by 0.6 to 1.2 V, depending on the layer, so only the mean of many is a prediction. A state's shares are as the DFT code divides it among the atoms, and another division would give other shares.", "zero_of_the_shifts": "The blank only adds HfO₂ to HfO₂, which should shift nothing, yet its vacuum step lies 0.26 ± 0.05 V from that of the stack with no layer, for an unknown cause. So the zero of these shifts is unsure by about that much, and those from the blank were mostly more negative than the measured ones.", "threshold_shift_of_all_cells_V": {"mean": -0.734, "standard_error": 0.084, "cells": 125, "mean_from_the_stack_with_no_layer": -0.454}, "r2SCAN": {"vacuum_step_hafnia_less_silica_eV": -0.911, "slab_gap_eV": 3.124, "highest_filled_state_shares": {"Si": 0.01, "O": 0.6, "Hf": 0.03, "Tl": 0.34, "Lu": 0.02}, "lowest_empty_state_shares": {"Si": 0.01, "O": 0.32, "Hf": 0.07, "Tl": 0.6, "Lu": 0.01}, "threshold_shift_V": -0.508, "largest_force_left_eV_per_angstrom": 0.702, "dopants": {"Lu": {"effective_coordination_number": 6.4, "oxygen_bond_angstrom": 2.254, "share_of_its_oxygens_on_Si": 0.35, "share_of_its_oxygens_on_Hf": 0.75}, "Tl": {"effective_coordination_number": 3.46, "oxygen_bond_angstrom": 2.648, "share_of_its_oxygens_on_Si": 0.57, "share_of_its_oxygens_on_Hf": 0.5}}, "Si_O_Si_bridges": 44, "oxygens_on_one_Si": 8, "O_O_bonds": 0}, "structure_from_the_learned_potentials": {"cell_angstrom": [10.5, 10.5, 29.0], "elements": "Si O O Si Si Si Si O O Si Si O Si O O O O O O Si O O Si O O O O Si O Si O Si O O O O O O Si O O O Si O Si O Si Si O Si O Si Si O O Si O O O O O O O Si O Si O O O O O O O O O Hf Hf Hf O O O Hf O Hf O Hf O Hf Hf Hf O O O Hf O O Hf Hf O O Hf Hf O O O Hf O O Hf O O Hf O O O O O Hf Hf O O Hf O O Hf O O Hf Hf O O O O O O O O O O O Hf O O O O Tl O Lu O Tl O Lu O O O Lu O Lu Tl Tl", "tags": "0001100000110101011101100110010111110111010011111000110111100100101010101212122222122221221121121121212111221112112121221122122221112112112111221111111111111111", "positions_angstrom": [[0.76, 0.581, 5.961], [4.452, 4.374, 8.127], [8.65, 3.185, 6.85], [7.227, 4.394, 12.226], [9.927, 4.668, 10.624], [4.683, 7.5, 6.661], [5.706, 1.906, 6.054], [0.191, 9.733, 6.668], [2.17, 0.05, 5.309], [8.631, 1.666, 6.261], [6.048, 6.912, 10.607], [4.433, 6.906, 10.356], [9.533, 9.768, 7.81], [10.111, 3.796, 14.226], [4.379, 6.017, 6.048], [0.769, 3.878, 11.144], [1.183, 1.844, 6.886], [1.701, 0.142, 10.672], [8.666, 4.294, 11.509], [7.647, 1.603, 12.456], [5.341, 3.475, 5.789], [5.703, 10.174, 9.459], [0.041, 7.11, 12.319], [3.704, 10.429, 7.564], [3.813, 7.754, 8.017], [4.214, 10.241, 11.607], [10.067, 6.275, 11.0], [9.352, 4.511, 7.454], [2.787, 3.875, 6.15], [2.218, 3.56, 11.832], [4.206, 8.718, 5.67], [0.913, 4.75, 14.22], [9.129, 10.005, 14.786], [7.276, 4.624, 13.801], [1.304, 5.159, 15.743], [6.765, 0.315, 11.931], [7.197, 1.58, 5.511], [6.205, 8.373, 11.36], [3.177, 4.386, 9.208], [0.931, 10.144, 13.795], [8.646, 0.603, 7.504], [3.377, 4.125, 10.806], [1.56, 3.396, 7.098], [2.054, 3.38, 8.643], [3.194, 7.212, 9.352], [2.184, 4.012, 13.397], [0.972, 9.271, 10.284], [3.1, 0.822, 11.011], [2.132, 8.336, 9.695], [7.62, 7.162, 7.809], [9.89, 1.242, 5.268], [4.726, 0.668, 8.594], [5.772, 9.922, 11.073], [2.67, 1.995, 12.026], [8.622, 8.436, 7.806], [10.354, 9.055, 14.431], [7.019, 6.864, 9.306], [3.841, 1.446, 9.706], [6.685, 2.865, 11.936], [9.582, 4.357, 9.05], [0.354, 4.46, 6.819], [10.28, 9.663, 9.267], [4.675, 0.869, 5.334], [4.265, 4.461, 6.503], [0.822, 8.636, 15.716], [3.661, 10.243, 5.939], [2.429, 5.825, 9.121], [8.454, 5.859, 7.225], [0.598, 8.47, 11.633], [5.608, 1.663, 7.671], [9.697, 7.837, 13.539], [6.298, 7.531, 6.922], [1.937, 3.332, 17.822], [6.46, 1.672, 23.73], [7.67, 8.449, 19.403], [5.021, 1.671, 22.204], [5.742, 1.734, 18.236], [10.277, 5.167, 22.2], [6.134, 10.42, 21.917], [8.904, 5.165, 23.668], [3.608, 6.927, 21.724], [10.272, 1.671, 22.201], [2.247, 5.172, 19.589], [5.019, 8.672, 22.21], [3.606, 10.424, 21.722], [7.607, 10.42, 23.302], [8.866, 3.411, 21.716], [3.508, 6.909, 19.524], [7.61, 6.919, 23.302], [7.61, 3.416, 23.3], [9.852, 10.376, 17.85], [2.31, 8.644, 19.603], [3.648, 8.676, 23.682], [1.028, 5.19, 17.884], [10.117, 5.179, 20.123], [8.86, 6.921, 21.717], [3.246, 10.438, 19.568], [8.867, 10.294, 19.588], [1.208, 8.672, 23.729], [9.959, 3.692, 17.936], [2.357, 6.921, 23.306], [8.867, 3.596, 19.606], [6.143, 3.419, 21.909], [9.674, 1.694, 19.932], [1.996, 10.45, 17.566], [3.185, 3.333, 19.557], [0.893, 3.419, 21.909], [6.465, 5.167, 23.73], [0.546, 1.824, 17.494], [4.679, 1.685, 20.062], [10.116, 6.76, 17.972], [2.359, 3.419, 23.303], [6.924, 5.015, 16.626], [2.102, 1.59, 19.648], [0.886, 6.921, 21.916], [4.784, 8.677, 20.088], [0.884, 10.422, 21.916], [8.995, 6.91, 19.623], [2.355, 10.422, 23.306], [8.9, 8.671, 23.672], [7.204, 0.31, 18.584], [6.008, 8.839, 18.334], [3.65, 1.672, 23.678], [3.615, 3.418, 21.72], [6.049, 4.977, 18.388], [6.135, 6.922, 21.918], [1.213, 5.168, 23.729], [10.271, 8.672, 22.202], [5.026, 5.168, 22.205], [2.361, 6.833, 17.725], [4.657, 10.428, 18.072], [10.127, 8.689, 20.038], [8.856, 10.422, 21.715], [4.754, 5.174, 20.085], [4.599, 3.475, 18.033], [6.46, 8.67, 23.732], [6.821, 8.947, 16.565], [3.91, 10.169, 14.796], [1.207, 1.674, 23.73], [9.4, 1.927, 16.209], [2.15, 10.326, 15.535], [5.151, 6.918, 18.15], [3.653, 5.17, 23.674], [8.9, 1.666, 23.675], [7.65, 5.449, 19.483], [4.807, 2.008, 14.42], [6.385, 5.645, 11.544], [0.87, 8.567, 18.002], [1.36, 1.631, 15.616], [3.908, 8.275, 13.412], [7.701, 1.726, 14.1], [10.084, 1.541, 14.062], [6.507, 1.918, 16.4], [0.919, 6.102, 13.23], [7.06, 3.1, 18.936], [7.95, 0.266, 16.334], [9.191, 1.475, 12.095], [7.953, 3.51, 15.506], [3.738, 5.766, 15.816], [6.975, 7.05, 14.924]]}, "structure_after_r2SCAN": {"cell_angstrom": [10.5, 10.5, 29.0], "elements": "Si O O Si Si Si Si O O Si Si O Si O O O O O O Si O O Si O O O O Si O Si O Si O O O O O O Si O O O Si O Si O Si Si O Si O Si Si O O Si O O O O O O O Si O Si O O O O O O O O O Hf Hf Hf O O O Hf O Hf O Hf O Hf Hf Hf O O O Hf O O Hf Hf O O Hf Hf O O O Hf O O Hf O O Hf O O O O O Hf Hf O O Hf O O Hf O O Hf Hf O O O O O O O O O O O Hf O O O O Tl O Lu O Tl O Lu O O O Lu O Lu Tl Tl", "tags": "0001100000110101011101100110010111110111010011111000110111100100101010101212122222122221221121121121212111221112112121221122122221112112112111221111111111111111", "positions_angstrom": [[0.76, 0.581, 5.961], [4.452, 4.374, 8.127], [8.65, 3.185, 6.85], [7.117, 4.475, 12.158], [9.862, 4.738, 10.604], [4.683, 7.5, 6.661], [5.706, 1.906, 6.054], [0.191, 9.733, 6.668], [2.17, 0.05, 5.309], [8.631, 1.666, 6.261], [5.96, 6.968, 10.568], [4.338, 6.998, 10.362], [9.533, 9.768, 7.81], [9.859, 3.948, 14.095], [4.379, 6.017, 6.048], [0.676, 3.914, 11.116], [1.183, 1.844, 6.886], [1.713, 0.193, 10.533], [8.56, 4.443, 11.455], [7.468, 1.694, 12.372], [5.341, 3.475, 5.789], [5.686, 10.148, 9.416], [0.005, 7.206, 12.225], [3.704, 10.429, 7.564], [3.813, 7.754, 8.017], [4.146, 10.239, 11.545], [10.059, 6.356, 10.905], [9.352, 4.511, 7.454], [2.787, 3.875, 6.15], [2.114, 3.593, 11.802], [4.206, 8.718, 5.67], [0.7, 4.82, 14.129], [8.91, 10.112, 14.657], [7.129, 4.709, 13.73], [1.021, 5.237, 15.657], [6.643, 0.369, 11.89], [7.197, 1.58, 5.511], [6.182, 8.408, 11.327], [3.162, 4.403, 9.203], [0.687, 10.419, 13.613], [8.646, 0.603, 7.504], [3.303, 4.182, 10.815], [1.56, 3.396, 7.098], [2.054, 3.38, 8.643], [3.119, 7.243, 9.322], [1.985, 4.042, 13.365], [0.965, 9.316, 10.228], [3.079, 0.871, 10.969], [2.007, 8.351, 9.499], [7.62, 7.162, 7.809], [9.89, 1.242, 5.268], [4.726, 0.668, 8.594], [5.71, 9.932, 11.026], [2.605, 2.04, 11.969], [8.622, 8.436, 7.806], [10.175, 9.252, 14.227], [6.965, 6.886, 9.289], [3.882, 1.498, 9.698], [6.551, 2.966, 11.823], [9.582, 4.357, 9.05], [0.354, 4.46, 6.819], [10.215, 9.71, 9.288], [4.675, 0.869, 5.334], [4.265, 4.461, 6.503], [0.672, 8.834, 15.474], [3.661, 10.243, 5.939], [2.406, 5.833, 9.068], [8.454, 5.859, 7.225], [0.737, 8.506, 11.601], [5.608, 1.663, 7.671], [9.574, 8.013, 13.318], [6.298, 7.531, 6.922], [1.064, 3.504, 17.858], [5.995, 1.921, 23.406], [7.185, 8.68, 18.98], [4.557, 1.92, 21.88], [5.225, 1.97, 17.91], [9.812, 5.415, 21.876], [5.669, 10.668, 21.593], [8.44, 5.414, 23.344], [3.143, 7.175, 21.401], [9.807, 1.919, 21.877], [1.779, 5.413, 19.328], [4.554, 8.921, 21.886], [3.141, 10.673, 21.398], [7.142, 10.668, 22.978], [8.401, 3.659, 21.393], [3.011, 7.133, 19.23], [7.145, 7.167, 22.978], [7.145, 3.664, 22.976], [9.376, 10.427, 17.575], [1.832, 8.86, 19.369], [3.183, 8.925, 23.358], [0.441, 5.445, 17.671], [9.659, 5.418, 19.756], [8.395, 7.169, 21.393], [2.811, 10.626, 19.298], [8.339, 10.488, 19.247], [0.743, 8.92, 23.405], [9.039, 4.391, 17.411], [1.892, 7.169, 22.982], [8.342, 3.889, 19.19], [5.678, 3.668, 21.585], [9.225, 1.96, 19.335], [1.526, 10.669, 17.383], [2.633, 3.542, 19.309], [0.428, 3.667, 21.585], [6.0, 5.416, 23.406], [0.126, 1.756, 17.445], [4.213, 1.909, 19.752], [9.581, 7.068, 17.648], [1.894, 3.667, 22.979], [6.384, 5.305, 16.375], [1.63, 1.739, 19.462], [0.421, 7.169, 21.592], [4.333, 8.969, 19.761], [0.419, 10.67, 21.592], [8.478, 7.153, 19.303], [1.89, 10.67, 22.982], [8.435, 8.919, 23.348], [6.687, 0.536, 18.249], [5.493, 9.088, 17.953], [3.185, 1.92, 23.354], [3.15, 3.666, 21.397], [5.513, 5.194, 18.129], [5.67, 7.17, 21.594], [0.748, 5.417, 23.405], [9.806, 8.92, 21.878], [4.561, 5.417, 21.881], [1.843, 7.05, 17.488], [4.138, 10.673, 17.716], [9.619, 8.906, 19.752], [8.391, 10.67, 21.391], [4.264, 5.423, 19.79], [3.992, 3.687, 17.731], [5.995, 8.918, 23.408], [6.168, 9.259, 16.136], [3.685, 10.86, 14.643], [0.742, 1.923, 23.407], [9.047, 2.058, 16.168], [1.892, 10.659, 15.323], [4.635, 7.162, 17.852], [3.189, 5.418, 23.35], [8.435, 1.914, 23.351], [7.118, 5.702, 19.215], [4.598, 2.729, 14.234], [6.247, 5.695, 11.494], [0.425, 8.755, 17.725], [1.022, 1.867, 15.504], [4.354, 8.76, 13.817], [7.479, 1.798, 14.012], [9.81, 1.738, 13.99], [6.154, 2.265, 16.175], [0.792, 6.187, 13.191], [6.492, 3.35, 18.691], [7.48, 0.48, 15.948], [9.007, 1.632, 11.997], [7.758, 3.8, 15.599], [3.355, 6.096, 15.587], [6.98, 7.132, 14.661]]}, "run_times": ["melt and quench of 2 cells with the learned potential PET-MAD, 64 runs (160 atoms): 1,968 to 5,215 s each on 4 vCPUs (AMD EPYC, Intel Xeon).", "r²SCAN relaxation, 125 runs (160 atoms): 128 to 1,288 s each on 16 vCPUs (AMD EPYC, Intel Xeon).", "HSE06 single point, 4 runs (160 atoms): 514 to 918 s each on 16 vCPUs (AMD EPYC, Intel Xeon)."]}